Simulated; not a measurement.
{"formula": "CdZnSe2", "space_group": "R3m", "property": "point defect", "of": {"defect": "In on Cd's site"}, "method": {"name": "r²SCAN+rVV10 supercell at one k-point, searched from several starting structures in PBEsol, corrected for its size, and set against HSE06's band edges", "program": "VASP 6.6.1, with our DFT code for the band edges and the permittivity, and pydefect 0.10.1 for the correction"}, "notes": ["Charges from +1 to −1 were calculated, in a supercell of 48 atoms whose images lie 11.0 Å apart. There, at one mean-value k-point, away from Γ, VASP relaxed eleven defect structures with PBEsol, and then, with r²SCAN+rVV10, the best at each charge that the defect held. A relaxation stops, often at its first step in the second functional, once it is predicted to gain under 4 meV more in the first or 8 meV in the second, and that gain is counted. One that runs out of steps may have up to 50 meV left. The size correction (after Kumagai and Oba) uses a static permittivity of 9.6 to 10.0 by axis.", "Only the nearest neighbours are listed, so longer bonds may be left out.", "The remaining notes are on the crystal's structure and ground state.", "The gap in r²SCAN+rVV10 is typically 20 to 30% too narrow, by our tests."], "caution": "Some of these results are doubtful; see the notes after them.", "structure": {"cell": {"a": 4.135, "c": 20.51}, "sites": [["Cd", "3a", 0, 0, 0], ["Zn", "3a", 0, 0, 0.4974], ["Se", "3a", 0, 0, 0.1282], ["Se", "3a", 0, 0, 0.6161]], "relaxed_in": "r²SCAN+rVV10", "starting_structure": "a calculated one from the Materials Project"}, "values": {"host_band_gap_eV": 1.73, "stable_charges": [1, 0], "transition_levels": [{"charges": "+1/0", "above_valence_band_eV": 1.71, "below_conduction_band_eV": 0.02, "kind": "shallow donor"}], "formation_energy_with_fermi_level_at_valence_band_top_eV": {"+1": -1.2, "0": 0.51}, "formation_energy_with_fermi_level_in_mid_gap_eV": -0.34, "growth_for_these_energies": {"favours_the_defect": "most", "chemical_potentials_from_elements_at_0_K_eV": {"In": 0.0, "Cd": -0.14}, "in_equilibrium_with": ["the phases into which the crystal would decompose, in its place", "solid CdSe from the Materials Project", "solid InSe from the Materials Project"]}}, "ground_state": {"method": "r²SCAN+rVV10", "program": "our DFT code", "energy_above_hull_meV_per_atom": 27, "magnetic_order": "none"}, "notes_on_the_results": {"notes": ["Aligned by the mean electrostatic potential, HSE06's valence-band top lies 0.29 eV below r²SCAN+rVV10's, and its conduction-band bottom 0.27 eV above r²SCAN+rVV10's, whose gap is 1.17 eV with the supercell's settings. Unless it is said below, a deep level stays put while those edges move, so its depth changes by that edge's shift.", "The level (+1/0) is shallow: no deeper state of its electron was found by a search that began in PBEsol, and a hydrogen-like model with a calculated band mass of 0.12 free-electron masses binds it by roughly 0.017 eV.", "At a charge of +1, it has 4 Se at 2.55 to 2.61 Å, where Cd had 4 Se at 2.60 to 2.63 Å.", "These energies put the crystal 27 meV per atom above its competing phases of other formulas, which is within the functional's error, so it is taken as level with them, which narrows the chemical potentials' range or fixes them.", "With the Fermi level at the valence-band top, the formation energy is 3.20 eV at a charge of −1. By these runs that charge is never stable, and in a larger cell the defect may not keep it.", "With the Fermi level less than 1.20 eV above the valence-band top its energy is below zero, so it would form until it had pushed the Fermi level back.", "The remaining notes are on the crystal's structure and ground state.", "Another structure of this formula, one built by analogy in space group I-42d, lies 23 meV per atom below the crystal."], "on_the_method": {"known_error": "Twenty donors' levels were 0.15 eV from measured ones on average, but the seven deeper than 0.1 eV were 0.4 off and the worst 1.4; formation energies were 0.5 eV off for Schottky and Frenkel pairs, nearly all in halides, and a like calculation of neutral oxygen vacancies was 0.8 eV off."}}, "run_times": {"this_property": ["Our DFT code, r²SCAN single point, 2 runs (4 atoms): 5 s (108 k-points) and 7 s (392 k-points) on 4 vCPUs (AMD EPYC).", "Our DFT code, r²SCAN single point with band energies, 2 runs (4 atoms, 108 k-points): 4 s (bands at 3 k-points) and 7 s (bands at 68 k-points) on 4 vCPUs (AMD EPYC).", "Our DFT code, HSE06 single point (4 atoms, 196 k-points): 29 s on 16 vCPUs (Intel Xeon).", "Our DFT code, r²SCAN single point with band energies (4 atoms, 196 k-points, bands at 4 k-points): 8 s on 4 vCPUs (Intel Xeon).", "Our DFT code, r²SCAN DFPT Γ-point phonons, permittivity and Born charges with their ground state (4 atoms, 256 k-points, 864-point k-mesh for the density and further k-points of its own for the field's response): 17 s on 16 vCPUs (AMD EPYC).", "pydefect, finite-size charge corrections, 10 runs: 2 to 3 s each on 4 vCPUs (AMD EPYC), summing to 25 s.", "Its runs, timed or not, include those on the perfect crystal, and any on an element, but not those behind its hull of competing phases."]}}